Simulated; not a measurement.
{"defect": "interstitial O", "place": "2.9 Å into the amorphous Al₂O₃ from interface 1, the upper As-terminated (001) face of In₀.₅Ga₀.₅As under Al₂O₃", "stack": "Al₂O₃ on As-terminated In₀.₅Ga₀.₅As(001)", "series": ["interstitial O in a stack of Al₂O₃ on As-terminated In₀.₅Ga₀.₅As(001), by its depth at interface 1, the upper As-terminated (001) face of In₀.₅Ga₀.₅As under Al₂O₃"], "model": "The clean cell has 247 atoms and is 11.8 × 11.7 Å in the plane. It repeats 20 Å of In₀.₅Ga₀.₅As and 12 Å of amorphous Al₂O₃, with no vacuum. The cell is a periodic stack of 20 Å of In₀.₅Ga₀.₅As(001), at its own r²SCAN lattice in the plane, and 12 Å of amorphous Al₂O₃, of about 3.2 g/cm³. The alloy is ordered, with In and Ga in alternate planes that are normal to the interface. The channel's two faces have 13 As–Al and 4 As–H bonds, and 4 As–As between their own atoms. The film has just enough oxygen to close every shell. The learned potentials NEP89 and PET-MAD melted the film and cooled it over about 110 ps, with restraints that kept the faces' chosen bonds, the layers and a small dipole, and kept it from crystallising. It was chosen from several such quenches for a clean gap and a weak field in the channel, in r²SCAN. r²SCAN made and undid 12 defects in it, to let it settle, and relaxed its atoms and its period. A real interface has many local structures, and this is only one model. Its faces' As was allowed to bond to the film's metal but not to O, which sets a large dipole. Seven As atoms there are threefold. In HSE06 the film's bands, and probably its defects' levels with them, lie 1.7 eV lower against the channel than on a cation-terminated (001) face, and the barrier for electrons is 1.1 eV in place of 2.8. Measured barriers are nearer the latter.", "method": "Plane-wave PAW DFT in our DFT code, with waves that fade out about a cutoff of 510 eV and end at 561, the one k-point (¼, ¼, ¼) and 0.01 eV of Gaussian smearing. The meta-GGA r²SCAN and the screened hybrid HSE06 each relaxed all the atoms, at a fixed lattice. The learned potential PET-MAD, which knows no charge, relaxed 78 starts near this site and proposed 32 forms. Rough neutral single points, and then the relaxed states' orbitals, suggested which charges could be stable with the Fermi level between about -1.6 and 1.4 eV on HSE06's scale below. No charge past ±4 was tried, nor past ±2 in a cell that differs from the clean one only by an O atom or an added H. r²SCAN relaxed the likeliest forms, and some that were built by rule, with the charge 0, −1 or −2. In each charge that it held, it also relaxed any new form among the lowest two that another learned potential found from those forms and 32 or more distortions. That search had two rounds, whose starts and forms are counted together, repeats included. The second had more and other distortions, and handed up to twice as many forms to r²SCAN. HSE06 relaxed the lowest of them and further starts, with the charge −1 or −2. Each charge's lowest state was then solved again, in every functional, with a free spin and a search for lower electronic states. A charge counts only if it stays at the defect. Its periodic images are removed by this study's own solution of Komsa and Pasquarello's model, with a Gaussian charge and a fitted dipole between layers of calculated permittivity, lined up at the far atoms. As a check, HSE06 relaxed each state again in a cell of twice the area, without that search. A layer's band edges are calculated apart, in the same functional on a k-mesh, and lined up by the potential at its inner atoms. They are the bulk material's, and lack a thin layer's confinement, though a monolayer's are those of the lone sheet. A crystal's have r²SCAN's shift from spin–orbit coupling, which nothing else has, and a glass's lie in the tails of its bands. No energy has vibrations or temperature.", "known_errors": "Against 10 measured levels of dangling bonds at Si and SiC under SiO₂, HSE06 was 0.58 eV off on average (28% of the gap). That failed our check, as it did no better between like cases than predicting no change. On Si its +1/0 levels were on average 0.31 eV too low (28%), and its 0/−1 levels 0.13 eV too high (12%). On SiC those of a C adatom over a second-layer C, which may not be the measured centre, were 2.01 eV too high (62%). Against 46 measured levels of main-group defects in bulk crystals, placed in the middle of such stacks' channels, HSE06 gave a value for 43, and was 0.13 eV off on average (7% of the gap). That missed our marks, but beat predicting no change between like cases. Against 24 measured levels of transition metals placed likewise, HSE06 was 0.18 eV off on average (13% of the gap). That passed our check. Against 9 measured levels in insulators, which are less surely assigned, HSE06 gave a value for 7, and was 0.54 eV off on average (8% of the insulator's calculated gap), mostly too low. That missed our marks, but beat predicting no change between like cases. Against 36 measured valence offsets at insulators, HSE06 was 0.73 eV off on average (36% of their size), mostly too low. That missed our marks, but beat predicting no change between like cases. HSE06's isotropic hyperfine couplings were a median of 22% from 9 measured ones. That missed our marks, but beat predicting no change between like cases. This stack's HSE06 barrier for holes from In₀.₅Ga₀.₅As into amorphous Al₂O₃, as a mean over its interfaces, is 1.17 eV (44%) over one laboratory's measurement. This stack's HSE06 barrier for electrons from the valence edge of In₀.₅Ga₀.₅As into amorphous Al₂O₃, as a mean over its interfaces, is 1.76 eV (52%) under the median of 2 laboratories' measurements. A 4×4 k-mesh moved r²SCAN's formation energies of seven defects by up to 0.03 eV (about 1%) in a stack on Si that is 12 Å wide, and a Si vacancy's by 0.18 eV (about 5%) in one of 11 Å. The search for forms had one round unless the method says two, and it can miss a lower one, above all in a glass. After one round, a harder search put some charge over 0.1 eV lower in r²SCAN in 18 of 70 random defects, by 0.55 eV on average (19% of those formation energies) and up to 1.3. After two, a third round did so in 8 of 50 others, by 0.47 eV on average (23% of those formation energies) and up to 1.0. A state with fewer than two unpaired electrons had our DFT code's light search for lower electronic states, and its standard one lowered none of 180 such states. In 139 defects, VASP's r²SCAN levels on the same structures differed by 0.02 eV on average (0.8% of the first layer's HSE06 gap).", "notes": ["In HSE06's charge −2 the stack has rebonded well beyond the defect, and an atom over 5 Å away has moved by over 1 Å. Its energy and levels include that rearrangement.", "In HSE06's charge −2 the added atom has pushed one of the stack's own over 2 Å away. The place given is the added atom's, and the trap may lie several Å from it.", "In a cell of twice the area, charge −2 relaxed to other bonds, which is part of its change there.", "None of the other charges that were tried gave HSE06 a deep level in that range. This cell can't show a shallow level.", "The defect may have further levels in its own layer's wider gap, since a charge whose orbital lies in the bands of In₀.₅Ga₀.₅As can't be kept on it here."], "conventions": "Edges, levels and orbitals count from each functional's own valence edge of In₀.₅Ga₀.₅As, where that layer comes nearest to the defect. A formation energy has the Fermi level there, and exchanges atoms with O₂ molecules. Atoms keep their numbers in the clean stack. The near atoms' places count from the defect's centre, with z across the layers. Each is at its periodic image nearest that, so a bond may cross the cell's edge. An IAO charge is an atom's charge in our DFT code's intrinsic atomic orbitals.", "band_edges_eV": {"HSE06": {"In₀.₅Ga₀.₅As": {"valence": 0.0, "conduction": 0.52}, "amorphous Al₂O₃": {"valence": -3.95, "conduction": 1.49}}, "HISS": {"In₀.₅Ga₀.₅As": {"valence": 0.0, "conduction": 0.84}, "amorphous Al₂O₃": {"valence": -4.56, "conduction": 1.95}}, "TASK": {"In₀.₅Ga₀.₅As": {"valence": 0.0, "conduction": 0.83}, "amorphous Al₂O₃": {"valence": -3.66, "conduction": 2.45}}, "r²SCAN": {"In₀.₅Ga₀.₅As": {"valence": 0.0, "conduction": 0.19}, "amorphous Al₂O₃": {"valence": -3.3, "conduction": 1.08}}, "G₀W₀ from HSE06, in the bulk crystal, on HSE06's scale, with no like correction to the defect's levels": {"known_error": "G₀W₀'s edges aren't shown to be better than the hybrids'. It has no vertex terms or vibrations, its gap of Si is 1.41 eV, or 26% over the 1.12 measured at room temperature, and a start from r²SCAN made seven crystals' gaps 6 to 15% narrower.", "In₀.₅Ga₀.₅As": {"valence": -0.53, "conduction": 0.14}}}, "lowest held charges as the Fermi level rises through the gap of In₀.₅Ga₀.₅As": {"HSE06": ["−2"], "HISS": ["−2"], "TASK": ["−2"], "r²SCAN": ["−2"]}, "charge_states": [{"charge": "−2", "formation_energy_eV": {"HSE06": -2.36, "HISS": -2.29, "r²SCAN": -3.0}, "in_HSE06": {"net_spin_moment_mu_B": 0, "atoms": [{"atom": "O248", "bonds_angstrom": {"Al230": 1.785, "Al185": 1.864, "Al210": 2.053}, "bond_angles_degrees": [94.0, 107.9, 136.7], "iao_charge": -0.89}, {"atom": "O137", "bonds_angstrom": {"Al178": 1.771, "Al192": 1.783, "Al138": 2.037}, "bond_angles_degrees": [90.5, 114.6, 154.9], "iao_charge": -0.91, "iao_charge_in_the_clean_stack": -0.89}, {"atom": "Al157", "bonds_angstrom": {"O154": 1.723, "O132": 1.726, "O168": 1.759, "O125": 1.779}, "bond_angles_degrees": [90.6, 96.5, 103.0, 112.1, 119.5, 134.2], "iao_charge": 1.33, "iao_charge_in_the_clean_stack": 1.31}, {"atom": "O139", "bonds_angstrom": {"Al189": 1.734, "Al223": 1.762, "Al158": 1.987}, "bond_angles_degrees": [87.1, 91.3, 136.9], "iao_charge": -0.92, "iao_charge_in_the_clean_stack": -0.89}, {"atom": "Al155", "bonds_angstrom": {"O243": 1.735, "O174": 1.753, "O226": 1.771, "O164": 1.801}, "bond_angles_degrees": [87.0, 103.1, 111.6, 114.1, 114.1, 121.2], "iao_charge": 1.38, "iao_charge_in_the_clean_stack": 1.34}, {"atom": "O154", "bonds_angstrom": {"Al157": 1.723, "Al213": 1.814, "Al138": 1.935}, "bond_angles_degrees": [92.6, 96.5, 130.0], "iao_charge": -0.9, "iao_charge_in_the_clean_stack": -0.89}, {"atom": "Al180", "bonds_angstrom": {"O215": 1.778, "O151": 1.783, "O128": 1.791, "O246": 1.795}, "bond_angles_degrees": [88.1, 89.7, 106.0, 120.2, 121.5, 131.6], "iao_charge": 1.35, "iao_charge_in_the_clean_stack": 1.36}, {"atom": "Al184", "bonds_angstrom": {"O229": 1.829, "O187": 1.83, "O215": 1.863, "O172": 1.882, "O221": 1.904}, "iao_charge": 1.33, "iao_charge_in_the_clean_stack": 1.35}], "new_bonds_angstrom": {"Al118–O183": 1.99, "O137–Al138": 2.04, "Al138–O154": 1.94, "O139–Al158": 1.99, "O167–Al173": 2.1, "Al180–O215": 1.78, "Al184–O229": 1.83, "Al185–O248": 1.86, "Al210–O248": 2.05, "Al213–O215": 1.83, "O219–Al236": 1.95, "Al230–O248": 1.79}, "broken_bonds_angstrom": {"O137–Al157": 2.73, "O139–Al155": 3.23, "O154–Al180": 2.63, "Al184–O214": 2.76, "Al185–O229": 2.95, "Al200–O215": 2.99, "Al213–O219": 2.45, "O215–Al230": 4.35}, "largest_move_of_a_host_atom_angstrom": {"within 5 Å": 2.06, "beyond": 2.47}, "included_correction_for_periodic_images_eV": 0.22, "near_atoms_angstrom": {"O248": [0.0, 0.0, 0.0], "Al230": [0.36, -1.53, 0.85], "Al185": [1.18, 1.3, 0.64], "Al210": [-1.59, 1.3, -0.13], "O217": [-0.07, 2.41, -0.03], "O229": [2.11, -1.5, 0.49], "Al200": [2.34, -0.66, -1.06], "O168": [-2.38, 0.46, 1.3], "O198": [-0.31, -2.81, -0.21], "O140": [1.33, 0.82, 2.37], "O170": [2.65, 0.98, -0.42], "O211": [-0.08, -1.37, 2.62], "O191": [-2.87, 0.65, -1.32], "O153": [1.52, -1.9, -2.19], "H105": [1.27, 0.99, -2.88], "O132": [-2.7, -1.94, -0.27], "Al162": [0.02, -2.88, -1.98], "Al157": [-3.28, -1.03, 1.07], "O243": [-2.51, 2.93, 0.18], "Al158": [-2.09, -3.64, 0.22], "Al192": [-2.88, 0.81, 3.0], "O187": [1.64, -3.7, 1.49], "Al184": [3.2, -2.86, 1.02], "O128": [3.84, -1.08, -1.89], "O125": [-3.06, -1.66, 2.72], "Al155": [-2.02, 3.68, 1.67], "O174": [-0.35, 4.14, 1.95], "Al189": [0.07, -4.47, 1.36], "O164": [-2.7, 2.59, 2.93], "O215": [4.66, -1.92, 0.34], "O246": [-4.89, -0.84, -1.7], "O154": [-4.96, -1.45, 1.13], "O139": [-1.02, -5.32, 0.3], "Al180": [5.34, -0.88, -0.92], "O137": [-4.6, 0.34, 3.03], "O221": [3.52, -3.16, 2.87], "O151": [5.5, 0.88, -0.64], "Al223": [-1.2, -5.57, -1.43], "Al138": [-4.93, -1.67, 3.05], "O172": [4.46, -4.24, 0.82], "O226": [-3.2, 4.89, 2.21], "Al178": [5.5, 0.64, 3.1], "Al213": [-5.78, -3.02, 0.75]}}, "change of HSE06's formation energy in a cell of twice the area, eV": 0.1, "higher_forms_without_the_electronic_search": {"r²SCAN": [{"eV_higher": 0.03, "net_spin_moment_mu_B": 0, "new_bonds_angstrom": {"O137–Al138": 2.0, "O139–Al158": 1.99, "Al180–O215": 1.85, "Al184–O229": 1.87, "Al185–O248": 1.9, "Al189–O198": 2.25, "Al210–O248": 1.88, "Al230–O248": 1.74}, "broken_bonds_angstrom": {"Al123–O204": 2.48, "O137–Al157": 2.59, "O139–Al155": 3.23, "Al184–O214": 2.91, "Al185–O229": 2.87, "O215–Al230": 4.09}}, {"eV_higher": 0.11, "net_spin_moment_mu_B": 0, "new_bonds_angstrom": {"Al114–O248": 1.89, "O137–Al138": 2.01, "O139–Al158": 1.98, "Al189–O198": 2.11, "Al210–O248": 1.81, "Al230–O248": 1.76}, "broken_bonds_angstrom": {"Al123–O204": 2.52, "O137–Al157": 2.46, "O139–Al155": 3.24, "Al184–O214": 2.89, "O215–Al230": 3.85}}, {"eV_higher": 0.25, "net_spin_moment_mu_B": 0, "new_bonds_angstrom": {"Al114–O248": 1.85, "O139–Al158": 2.04, "Al157–O191": 2.0, "O168–Al230": 2.03, "Al189–O198": 2.22, "Al210–O248": 1.81, "Al230–O248": 1.94}, "broken_bonds_angstrom": {"O139–Al155": 3.14, "Al184–O214": 2.82, "O215–Al230": 3.95}}, {"eV_higher": 0.37, "net_spin_moment_mu_B": 0, "new_bonds_angstrom": {"Al114–O248": 1.8, "O137–Al138": 1.99, "O139–Al158": 1.92, "Al189–O198": 2.18, "O191–Al225": 1.98, "Al210–O248": 1.83, "Al230–O248": 1.83}, "broken_bonds_angstrom": {"Al114–O191": 2.93, "Al123–O204": 2.53, "O137–Al157": 2.56, "O139–Al155": 3.26, "Al184–O214": 2.88, "O215–Al230": 3.79}}, {"eV_higher": 0.45, "net_spin_moment_mu_B": 0, "new_bonds_angstrom": {"Al114–O248": 1.78, "O139–Al158": 2.0, "O168–Al230": 1.93, "O191–Al225": 1.93, "Al210–O248": 1.8, "Al230–O248": 1.93}, "broken_bonds_angstrom": {"Al114–O191": 3.04, "O139–Al155": 3.21, "O168–Al210": 3.08, "Al184–O214": 2.8, "O215–Al230": 3.93}}, {"eV_higher": 0.55, "net_spin_moment_mu_B": 0, "new_bonds_angstrom": {"Al114–O248": 1.81, "O139–Al158": 2.05, "Al162–O248": 1.9, "O168–Al230": 2.02, "Al189–O198": 1.95, "Al230–O248": 1.89}, "broken_bonds_angstrom": {"O139–Al155": 2.79, "Al157–O168": 2.46, "Al184–O214": 2.78, "O215–Al230": 3.9}}, {"eV_higher": 0.77, "net_spin_moment_mu_B": 0, "new_bonds_angstrom": {"O110–Al122": 2.08, "Al114–O248": 1.82, "Al162–O248": 1.77, "Al166–O209": 2.21, "Al189–O198": 1.78, "Al230–O248": 2.01}, "broken_bonds_angstrom": {"Al147–O205": 2.82, "Al155–O164": 2.87, "Al162–O198": 2.74, "Al184–O214": 2.75}}, {"eV_higher": 0.84, "net_spin_moment_mu_B": 0, "new_bonds_angstrom": {"Al114–O248": 1.73, "Al162–O248": 1.72, "Al166–O209": 2.24, "Al189–O198": 1.86}, "broken_bonds_angstrom": {"As102–Al114": 2.89, "Al155–O164": 2.95, "Al162–O198": 2.59, "Al184–O214": 2.64}}]}}], "to_add_to_HSE06's_formation_energies_eV": {"with O from amorphous Al₂O₃ that is in equilibrium with the element Al": 5.0}, "charges_tried_and_not_held": {"HSE06": {"−1": "the charge or a change of bonds went elsewhere in the stack"}, "r²SCAN": {"0": "the charge or a change of bonds went elsewhere in the stack", "−1": "the charge or a change of bonds went elsewhere in the stack"}}, "agreement_of_the_functionals": {"formation_energies_of_one_sign": "1 of 1"}, "run_times": ["r²SCAN relaxation in our DFT code, 16 runs (247 to 248 atoms): 162 to 1,058 s each on 16 vCPUs (AMD EPYC, AMD EPYC 9755, Intel Xeon).", "search of the defect's forms with the learned potential PET-MAD, 2 runs (248 atoms): 467 to 541 s each on 16 vCPUs (AMD EPYC).", "r²SCAN single point with a search for lower states in our DFT code, 3 runs (247 to 248 atoms): 108 to 202 s each on 32 vCPUs (AMD EPYC, AMD EPYC 9755, Intel Xeon).", "r²SCAN rough single points on the proposed forms in our DFT code, 8 runs (248 atoms): 147 to 529 s each on 16 vCPUs (AMD EPYC, Intel Xeon, Intel Xeon 6975P-C).", "relaxations with a learned potential, and not DFT, 2 runs (248 atoms): 8 to 16 s each on one shared H100.", "HSE06 relaxation in our DFT code (247 atoms): 280 s on 32 vCPUs (AMD EPYC).", "HSE06 single point with a search for lower states in our DFT code (247 atoms): 54 s on one H200.", "HSE06 relaxation in our DFT code, 4 runs (248 to 495 atoms): 24 to 105 s each on one H100.", "HSE06 single point with a search for lower states in our DFT code (248 atoms): 55 s on one H100.", "HISS single point with a search for lower states in our DFT code (248 atoms): 73 s on one H100.", "HISS single point with a search for lower states in our DFT code (247 atoms): 81 s on one H200.", "TASK single point with a search for lower states in our DFT code (248 atoms): 17 s on one H100.", "TASK single point with a search for lower states in our DFT code (247 atoms): 102 s on 32 vCPUs (AMD EPYC).", "r²SCAN relaxation in our DFT code (247 atoms): 35 s on one H100.", "HSE06 relaxation in our DFT code (494 atoms): 60 s on one H200."]}